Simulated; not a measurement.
{"formula": "C20H28Ag2N4O10S2", "space_group": "P-1", "property": "band gap", "method": {"name": "HSE06, without phonons or spin–orbit coupling, but for the values that name the coupling", "program": "dft", "known_error": "In our tests on 80 compounds of Cu or Ag, HSE06 missed the measured gap by 0.35 eV on average, and was usually too narrow."}, "notes": ["Coordinates of k are in the reciprocal axes of the conventional cell."], "structure": {"cell": {"a": 5.011, "b": 10.451, "c": 12.546, "alpha": 81.46, "beta": 77.85, "gamma": 80.76}, "sites": [["Ag", "2i", 0.2087, 0.4081, 0.3545], ["C", "2i", -0.006, 0.1664, 0.5728], ["C", "2i", 0.0675, 0.6413, 0.0336], ["C", "2i", 0.1689, 0.5557, 0.1158], ["C", "2i", 0.1618, 0.3528, 0.7491], ["C", "2i", 0.1616, 0.2683, 0.9372], ["C", "2i", 0.2553, 0.0809, 0.5351], ["C", "2i", 0.2788, 0.3533, 0.6289], ["C", "2i", 0.2785, 0.2654, 0.8267], ["C", "2i", 0.3582, 0.0755, 0.4232], ["C", "2i", 0.3993, 0.0048, 0.6114], ["O", "2i", 0.0134, 0.774, 0.7744], ["O", "2i", 0.1984, 0.9578, 0.1189], ["O", "2i", 0.2805, 0.6755, 0.642], ["O", "2i", 0.3518, 0.9189, 0.8981], ["O", "2i", 0.441, 0.7015, 0.7838], ["N", "2i", 0.0576, 0.5582, 0.2221], ["N", "2i", 0.24, 0.7181, 0.7335], ["H", "2i", 0.0874, 0.8581, 0.3398], ["H", "2i", 0.0119, 0.0042, 0.1245], ["H", "2i", 0.1624, 0.8399, 0.4743], ["H", "2i", 0.1663, 0.6372, 0.9485], ["H", "2i", 0.2403, 0.9287, 0.0458], ["H", "2i", 0.2462, 0.2004, 0.9997], ["H", "2i", 0.2461, 0.1327, 0.3629], ["H", "2i", 0.3439, 0.4812, 0.0974], ["H", "2i", 0.3205, 0.0083, 0.6987], ["H", "2i", 0.3559, 0.4461, 0.5955], ["H", "2i", 0.3918, 0.8377, 0.8644], ["H", "2i", 0.4476, 0.2744, 0.6135], ["H", "2i", 0.4583, 0.1961, 0.8013], ["H", "2i", 0.5255, 0.9572, 0.8825], ["S", "2i", 0.0227, 0.3413, 0.5493]], "relaxed_in": "r²SCAN+rVV10", "starting_structure": "a measured one from the Crystallography Open Database"}, "values": {"band_gap_eV": 3.66, "gap_type": "indirect", "valence_top_at": "zone-boundary point k = (0.5, 0.5, 0)", "conduction_bottom_at": "zone-boundary point k = (0, 0.5, 0)", "least_direct_gap_eV": 3.89, "least_direct_gap_at": "Γ", "band_gap_with_spin_orbit_eV": 3.64}, "ground_state": {"method": "r²SCAN+rVV10", "program": "dft", "energy_above_hull_meV_per_atom": 299, "band_gap_eV": 2.64, "magnetic_order": "none"}, "notes_on_the_results": {"notes": ["The gap with spin–orbit coupling is HSE06's, less the 0.02 eV that the coupling takes from the gap in r²SCAN on this structure.", "The remaining notes are on the crystal's structure and ground state.", "Its volume ends 7% smaller than in the measured structure from which it began. The calculation leaves out thermal and zero-point expansion."]}, "run_times": {"this_property": ["HSE06 single point with band energies (66 atoms, 20 k-points, bands at 6 k-points): 34 s on 32 vCPUs (AMD EPYC).", "r²SCAN single point, 2 runs (66 atoms): 10 s (20 k-points) and 22 s (72 k-points) on 16 vCPUs (AMD EPYC).", "r²SCAN single point with band energies, 2 runs (66 atoms, 20 k-points): 15 s (bands at 21 k-points) and 37 s (bands at 82 k-points) on 16 vCPUs (AMD EPYC).", "r²SCAN+SOC single point with band energies (66 atoms, 20 k-points, with a search for the band edges over many further k-points): 43 s on 16 vCPUs (AMD EPYC).", "Together these used 52 vCPU-minutes.", "Of these, the runs added for a study of the band edges with spin–orbit coupling (methods run: r²SCAN, r²SCAN+SOC) used 34 vCPU-minutes.", "A calculation may also rest on runs that weren't added for it."]}}